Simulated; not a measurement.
{"formula": "KMgP3O9", "space_group": "P-6c2", "property": "band gap under pressure", "method": {"name": "r²SCAN, from cells of slightly less and more volume with the shape and atoms relaxed, at 0 K", "program": "dft", "known_error": "In our tests of r²SCAN on nine mostly stiff crystals without moments, the gap's dE/d ln V was on average 1.0 eV from the measured one and its dE/dP 7 meV per GPa, though a soft crystal's error per GPa can be many times that."}, "notes": ["The remaining notes are on the crystal's structure and ground state.", "A real form can lie above another if it is made at high pressure or temperature. DFT can also misrank two forms, as r²SCAN puts rutile above anatase, and hcp Co above bcc.", "The gap in r²SCAN is typically 20 to 30% too narrow, by our tests."], "structure": {"cell": {"a": 6.623, "c": 9.822}, "sites": [["K", "2a", 0, 0, 0], ["Mg", "2c", "1/3", "2/3", 0], ["P", "6k", 0.4416, 0.049, 0.25], ["O", "6k", 0.4275, 0.2839, 0.25], ["O", "12l", 0.0741, 0.4115, 0.12]], "relaxed_in": "r²SCAN", "starting_structure": "a measured one from the Crystallography Open Database"}, "values": {"gap_slope_with_pressure_meV_per_GPa": 60.3, "gap_slope_with_log_volume_eV": -3.86, "least_direct_gap_slope_with_log_volume_eV": -4.33, "hydrostatic_bulk_modulus_GPa": 64.0}, "ground_state": {"method": "r²SCAN", "program": "dft", "energy_above_hull_meV_per_atom": 6, "band_gap_eV": 5.83, "magnetic_order": "none"}, "notes_on_the_results": {"notes": ["With 2% less and more volume (steps of 0.02 in ln V), and the shape and atoms relaxed, the pressure changes by +1.35 and −1.21 GPa, which is a bulk modulus of 64.0 GPa. Each 1% of volume changes a by 0.34% and c by 0.32%.", "The r²SCAN gap changes by +77 meV when squeezed and by −78 meV when stretched, so dE/d ln V is −3.86 eV and dE/dP is 60.3 meV per GPa.", "The least direct gap changes by +87 meV when squeezed and by −86 meV when stretched, so its dE/d ln V is −4.33 eV and its dE/dP is 67.7 meV per GPa.", "The remaining notes are on the crystal's structure and ground state.", "The crystal lies 6 meV per atom above another structure of this formula, one from our own calculations in space group R3."]}, "run_times": {"this_property": ["r²SCAN relaxation in a fixed cell, 5 runs (28 atoms, 144 k-points): from 18 s (2 steps) to 39 s (6 steps) on 16 vCPUs (AMD EPYC), summing to 2.1 min.", "r²SCAN single point with band energies, 3 runs (28 atoms, 48 k-points, bands at 34 k-points): 14 to 18 s each on 16 vCPUs (AMD EPYC), summing to 47 s.", "Together these used 47 vCPU-minutes."]}}